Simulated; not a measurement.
{"formula": "Mg9In2Sn", "space_group": "P4/mmm", "property": "orbital make-up of the electronic states", "method": {"name": "r²SCAN, with Löwdin's projections of the states", "program": "our DFT code", "known_error": "In our tests on 61 crystals, our DFT code and VASP agreed within 0.05 eV on a centre and 1 point on a share nine times in ten, but another choice of orbitals often changes a share by 10 to 60% of itself, and typically moves a centre by 0.1 eV, or by 0.3 for an early metal's d and 0.7 for a metal's p."}, "notes": ["Our DFT code projects the states on free atoms' orbitals, made orthogonal by Löwdin's method, and our own script averages over energy, so counts and shares are approximate.", "A shell's centre is the mean energy of the middle 80% of its filled states, over all its element's atoms, and its marks are the means around their 10% and 90% points. Its count includes its share of the bonds, so a formally empty shell has one too.", "Energies are from the Fermi level, and states are counted down to −17 eV. A shell may have gaps between its marks, so its centre is a mean and needn't be a level. Weight in a distant band can pull a mark far out, and the centre too.", "Densities of states are of both spins, and are converged to about 5%, except beside narrow peaks and in dips. Those at the Fermi level are averaged over about 0.1 eV, so beside a steep edge they take in its tail.", "These states are calculated without spin–orbit coupling, which would split In 5p and Sn 5p."], "caution": "Some of these results are doubtful; see the notes after them.", "structure": {"cell": {"a": 4.464, "c": 13.385}, "sites": [["Mg", "1a", 0, 0, 0], ["Mg", "2e", 0, 0.5, 0.5], ["Mg", "2g", 0, 0, 0.334], ["Mg", "4i", 0, 0.5, 0.1687], ["In", "2h", 0.5, 0.5, 0.3346], ["Sn", "1c", 0.5, 0.5, 0]], "relaxed_in": "r²SCAN", "starting_structure": "a calculated one from the Alexandria database"}, "values": {"filled_shells": {"In 5s": {"electrons_per_atom": 1.7, "centre_eV": -5.63, "lower_mark_eV": -7.7, "upper_mark_eV": -2.0}, "In 5p": {"electrons_per_atom": 3.6, "centre_eV": -2.49, "lower_mark_eV": -5.2, "upper_mark_eV": -0.5}, "Sn 5s": {"electrons_per_atom": 1.8, "centre_eV": -7.46, "lower_mark_eV": -9.0, "upper_mark_eV": -3.2}, "Sn 5p": {"electrons_per_atom": 4.1, "centre_eV": -2.72, "lower_mark_eV": -5.1, "upper_mark_eV": -0.7}}, "states_at_the_fermi_level_per_eV_per_atom": 0.39, "mean_states_per_eV_per_atom_in_ranges_from_the_fermi_level": {"−1.5 to 0 eV": 0.37, "−0.3 to 0 eV": 0.36, "0 to 0.3 eV": 0.37, "0 to 1.5 eV": 0.35}, "shares_at_the_fermi_level_percent": {"In 5p": 31, "Sn 5p": 10, "In 5s": 3, "Sn 5s": 1, "the rest": 55}, "states_at_the_fermi_level_per_eV_per_atom_of_its_element": {"In 5s": 0.064, "In 5p": 0.72, "Sn 5s": 0.051, "Sn 5p": 0.47}}, "ground_state": {"method": "r²SCAN", "program": "our DFT code", "energy_above_hull_meV_per_atom": 22, "magnetic_order": "none"}, "notes_on_the_results": {"notes": ["Within 1.5 eV of the Fermi level the density of states, per eV and atom and averaged over about 0.1 eV, is highest (0.42) at +0.65 eV. Within 1.5 eV of the Fermi level it is lowest (0.26) at +1.10 eV.", "The rest of the states lies in shells that aren't named, such as most elements' outer s, or in no orbital, as between the atoms. At the Fermi level it is so large that the named shells are a poor description. Most metals' empty p shells aren't projected on, so their neighbours' counts and shares take in part of that weight."]}, "run_times": {"this_property": ["Our DFT code, r²SCAN single point with density of states (12 atoms, 192 k-points, 1,125-point k-mesh for the density of states): 15 s on 16 vCPUs (AMD EPYC)."]}}